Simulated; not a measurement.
{"material": "I4/mmm WSi₂(001) on Cmcm NiB(010)", "family": "joints between two conductors", "design": {"substrate": "NiB", "film": "WSi2", "fit": 1}, "method": "One abrupt interface between two stoichiometric slabs in vacuum, at 0 K, with the film strained to the substrate. Indices are on the axes of each space group's standard setting. Each crystal was relaxed beforehand in r²SCAN+rVV10 in VASP. The learned potential PET-MAD ranked its faces and endings, and with D3 chose the arrangement, and but for magnetic metals and some other magnets set the film's thinning and inner displacements and each slab's far face, which DFT holds as they are. r²SCAN+rVV10 in our DFT code (PAW, 480 eV, dipole correction) relaxed up to 6 Å on each side of the interface, and the same atoms of each slab alone, for up to three pairs of endings. The values are those of the pair with the highest work of separation less the cost of its two cuts, which is the potential's less what the bare slabs gain in DFT.", "check_against_measurements": {"summary": "The works were compared with published values for 30 pairs. The 6 pairs of solid elements, whose values rest on estimated surface energies, were 0.27 J/m² off (root mean square), but the 24 of a metal on a carbide, nitride or boride, mostly measured as liquid drops and then raised by 28% (the median by which the solid metals' calculated surface energies exceed their liquids' measured surface tensions), were 1.3 J/m² too high on average, and their differences hardly beat predicting none (1.15 against 1.26 J/m²). The work functions of 41 faces, nearly all of elements, were 0.31 eV off, and 0.11 eV too low on average. Works between other compounds, and the distance, are unchecked. About a fifth of the library was added after this comparison: most of its magnets, ordered alloys and semimetals, every crystal of over 24 atoms, and those with Pr, Nd or a noble gas.", "properties": {"work of separation": {"bar": "missed, with an error in a change of 1.18 J/m², against a bar of 0.45 and 1.44 for predicting no change", "least_change_taken_as_resolved": "1.45 J/m²"}, "contact potential": {"bar": "missed, with an error in a change of 0.41 eV, against a bar of 0.30 and 0.82 for predicting no change", "least_change_taken_as_resolved": "0.45 eV"}}}, "warnings": ["Nothing tests how far the two crystals would react in time, or whether this interface could be grown. Other faces, endings or oxygen contents can give very different values."], "substrate": {"formula": "NiB", "space_group": "Cmcm", "lattice_lengths_A": [2.908, 7.304, 2.959], "face": "(010)", "cells_in_the_ending": 1, "outer_planes_before_relaxing": "Ni, B at 0.6 Å, B at 1.6 Å, Ni at 2.1 Å", "on_the_relaxed_bare_face": "each element's outermost atom lies at a depth of 0.0 Å for Ni and 0.4 Å for B", "bare_work_function_eV": 5.17}, "film": {"formula": "WSi2", "space_group": "I4/mmm", "lattice_lengths_A": [3.204, 3.204, 7.795], "face": "(001)", "cells_in_the_ending": 1, "outer_planes_before_relaxing": "Si, W at 1.3 Å, Si at 2.6 Å", "on_the_relaxed_bare_face": "each element's outermost atom lies at a depth of 0.0 Å for Si and 1.2 Å for W", "note": "The lattice lengths are the unstrained crystal's, and the bare levels the strained film's.", "bare_work_function_eV": 4.59}, "fit": "4 cells of WSi₂(001) on 5 of NiB(010), with [010] along [201], in 43.0 Å² and 96 atoms; the film is strained by +3.3% and +1.5% in the plane and −0.7% along its normal", "values": {"work_of_separation_J_per_m2": 2.79, "shortest_distance_across_A": 2.18, "contact_potential_eV": -0.58}, "standard_errors": {}, "definitions": {"work_of_separation_J_per_m2": "The energy to part the interface into two relaxed slabs, with the film still strained.", "shortest_distance_across_A": "The shortest distance between an atom of the substrate and one of the film.", "contact_potential_eV": "The film's work function less the substrate's, on the bare faces that join."}, "search": ["the learned potential PET-MAD, with D3's dispersion, relaxed 32 placings, and has a work of separation of 3.04 J/m² for this one", "NiB ends, before relaxing and in one cell of its face, in Ni, B at 0.6 Å, B at 1.6 Å, Ni at 2.1 Å", "WSi₂ ends, before relaxing and in one cell of its face, in Si, W at 1.3 Å, Si at 2.6 Å"], "other_endings": [], "bonding": "shortest distance across 2.18 Å (Si–Ni, the film's atom first); contacts within 1.17 times their covalent radii and 0.7 Å of both atoms' shortest: Si–Ni 18.6 per nm² at 2.18–2.58 Å, Si–B 4.6 per nm² at 2.19 Å, W–Ni 4.6 per nm² at 3.02 Å", "structure": {"cell_A": [[-5.816, 2.959, 0.0], [-2.908, -5.918, 0.0], [0.0, 0.0, 34.56]], "symbols": "Ni B B Ni Ni B B Ni Ni B B Ni Ni B B Ni Ni B B Ni Ni B B Ni Ni B B Ni Ni B B Ni Ni B B Ni Ni B B Ni Ni B B Ni Ni B B Ni Ni B B Ni Ni B B Ni Ni B B Ni Si W Si Si W Si Si W Si Si W Si Si W Si Si W Si Si W Si Si W Si Si W Si Si W Si Si W Si Si W Si", "substrate_atoms": 60, "positions_from_the_learned_potential_A": [[-2.91, -2.22, 6.69], [-4.36, -0.74, 7.1], [-4.36, -2.22, 8.13], [-5.82, -0.74, 8.74], [-4.36, -2.22, 10.23], [-5.82, -0.74, 10.79], [-5.82, -2.22, 11.77], [-4.35, -0.73, 12.33], [-2.87, -2.2, 13.89], [-4.32, -0.74, 14.36], [-4.37, -2.23, 15.33], [-5.76, -0.8, 15.79], [-2.91, 0.74, 6.69], [-7.27, -3.7, 7.1], [-4.36, 0.74, 8.13], [-5.82, 2.22, 8.74], [-4.36, 0.74, 10.23], [-5.82, 2.22, 10.79], [-5.83, 0.74, 11.79], [-4.37, 2.21, 12.33], [-2.85, 0.71, 13.86], [-4.41, 2.22, 14.36], [-4.36, 0.74, 15.3], [-5.62, 2.13, 16.08], [-5.81, 0.74, 6.69], [-1.45, -0.74, 7.1], [-1.45, -2.22, 8.13], [-2.91, -0.74, 8.74], [-1.46, -2.22, 10.23], [-2.91, -0.74, 10.79], [-2.9, -2.22, 11.79], [-1.45, -0.74, 12.35], [-5.87, 0.76, 13.86], [-1.45, -0.74, 14.6], [-1.51, -2.21, 15.54], [-3.1, -0.65, 16.08], [-2.91, -5.18, 6.69], [-4.36, -3.7, 7.1], [-4.36, -5.18, 8.13], [-5.82, -3.7, 8.74], [-1.46, 0.74, 10.23], [-5.82, -3.7, 10.79], [-2.9, 0.74, 11.79], [-4.34, -3.7, 12.35], [-2.94, -5.2, 13.88], [-4.27, -3.73, 14.49], [-4.3, -5.19, 15.55], [-5.87, -3.65, 15.78], [-5.81, -2.22, 6.69], [-7.27, -0.74, 7.1], [-7.27, -2.22, 8.13], [-2.91, -3.7, 8.74], [-7.27, -2.22, 10.23], [-2.91, -3.7, 10.79], [-2.91, -5.18, 11.79], [-7.29, -0.74, 12.35], [-5.82, -2.22, 13.78], [-7.36, -0.72, 14.49], [-7.26, -2.21, 15.33], [-2.91, -3.68, 16.21], [-5.08, -0.73, 27.87], [-4.36, -2.95, 26.65], [-5.09, -0.73, 25.39], [-4.36, -2.95, 24.1], [-5.09, -0.73, 22.83], [-4.35, -2.96, 21.54], [-5.1, -0.75, 20.27], [-4.35, -2.99, 18.99], [-5.01, -0.67, 17.82], [-2.18, -2.21, 27.87], [-7.27, -1.47, 26.65], [-2.18, -2.21, 25.39], [-7.27, -1.47, 24.1], [-2.18, -2.21, 22.83], [-7.27, -1.46, 21.54], [-2.19, -2.22, 20.23], [-7.27, -1.44, 18.99], [-2.04, -2.1, 17.68], [-6.54, -3.69, 27.87], [-2.91, 0.01, 26.65], [-6.54, -3.69, 25.39], [-2.9, 0.01, 24.1], [-6.54, -3.69, 22.83], [-2.9, 0.0, 21.56], [-6.52, -3.67, 20.27], [-2.9, -0.02, 19.02], [-6.62, -3.75, 17.82], [-3.63, -5.17, 27.87], [-5.81, 1.49, 26.65], [-3.63, -5.17, 25.39], [-5.81, 1.49, 24.1], [-3.63, -5.17, 22.83], [-5.82, 1.49, 21.56], [-3.62, -5.16, 20.23], [-5.81, 1.52, 19.02], [-3.77, -5.28, 17.68]], "relaxed_positions_A": [[-2.91, -2.22, 6.69], [-4.36, -0.74, 7.1], [-4.36, -2.22, 8.13], [-5.82, -0.74, 8.74], [-4.36, -2.22, 10.23], [-5.82, -0.74, 10.79], [-5.82, -2.22, 11.78], [-4.35, -0.74, 12.36], [-2.9, -2.21, 13.89], [-4.34, -0.75, 14.39], [-4.37, -2.22, 15.38], [-5.8, -0.78, 15.86], [-2.91, 0.74, 6.69], [-7.27, -3.7, 7.1], [-4.36, 0.74, 8.13], [-5.82, 2.22, 8.74], [-4.36, 0.74, 10.23], [-5.82, 2.22, 10.79], [-5.83, 0.74, 11.8], [-4.37, 2.22, 12.36], [-2.85, 0.72, 13.88], [-4.38, 2.23, 14.39], [-4.36, 0.74, 15.33], [-5.63, 2.12, 16.09], [-5.81, 0.74, 6.69], [-1.45, -0.74, 7.1], [-1.45, -2.22, 8.13], [-2.91, -0.74, 8.74], [-1.46, -2.22, 10.23], [-2.91, -0.74, 10.79], [-2.9, -2.22, 11.79], [-1.45, -0.74, 12.38], [-5.87, 0.76, 13.88], [-1.45, -0.74, 14.58], [-1.52, -2.19, 15.57], [-3.09, -0.64, 16.09], [-2.91, -5.18, 6.69], [-4.36, -3.7, 7.1], [-4.36, -5.18, 8.13], [-5.82, -3.7, 8.74], [-1.46, 0.74, 10.23], [-5.82, -3.7, 10.79], [-2.9, 0.74, 11.8], [-4.34, -3.7, 12.37], [-2.92, -5.19, 13.89], [-4.29, -3.73, 14.5], [-4.29, -5.21, 15.57], [-5.83, -3.66, 15.86], [-5.81, -2.22, 6.69], [-7.27, -0.74, 7.1], [-7.27, -2.22, 8.13], [-2.91, -3.7, 8.74], [-7.27, -2.22, 10.23], [-2.91, -3.7, 10.79], [-2.91, -5.18, 11.79], [-7.29, -0.74, 12.37], [-5.82, -2.22, 13.83], [-7.35, -0.71, 14.5], [-7.26, -2.22, 15.38], [-2.91, -3.7, 16.19], [-5.08, -0.74, 27.91], [-4.36, -2.96, 26.7], [-5.08, -0.74, 25.44], [-4.36, -2.95, 24.15], [-5.09, -0.73, 22.88], [-4.35, -2.96, 21.57], [-5.12, -0.74, 20.31], [-4.38, -3.01, 18.99], [-4.97, -0.67, 17.86], [-2.18, -2.22, 27.91], [-7.27, -1.48, 26.7], [-2.18, -2.22, 25.44], [-7.27, -1.48, 24.15], [-2.18, -2.21, 22.88], [-7.27, -1.47, 21.57], [-2.21, -2.23, 20.28], [-7.25, -1.41, 18.99], [-2.04, -2.09, 17.69], [-6.54, -3.7, 27.91], [-2.91, 0.0, 26.7], [-6.54, -3.7, 25.44], [-2.9, 0.0, 24.15], [-6.54, -3.69, 22.88], [-2.9, 0.0, 21.6], [-6.51, -3.68, 20.31], [-2.89, -0.04, 19.04], [-6.66, -3.75, 17.86], [-3.63, -5.18, 27.91], [-5.81, 1.48, 26.7], [-3.63, -5.18, 25.44], [-5.81, 1.48, 24.15], [-3.63, -5.17, 22.88], [-5.82, 1.49, 21.6], [-3.6, -5.16, 20.28], [-5.82, 1.53, 19.04], [-3.77, -5.29, 17.69]], "largest_force_eV_per_A": 0.043}, "run_times": ["structure search with the learned potential PET-MAD and D3 (96 atoms): 162 s on 16 vCPUs (AMD EPYC).", "r²SCAN+rVV10 relaxation of a slab in our DFT code, 3 runs (36 to 96 atoms): 31 to 228 s each on 16 vCPUs (AMD EPYC).", "r²SCAN+rVV10 single point of a slab in our DFT code, 3 runs (36 to 96 atoms): 23 to 176 s each on 16 vCPUs (AMD EPYC)."]}